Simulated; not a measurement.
{"formula": "BiGa2O2(AsO4)", "space_group": "C2/c", "property": "Seebeck coefficient against doping and temperature", "of": {"carriers": "electrons"}, "method": {"name": "Boltzmann equation at a constant relaxation time, on HSE06's bands with spin–orbit coupling, as our own script fitted them to its levels and r²SCAN's", "program": "The DFT code and BoltzTraP2 26.3.1", "known_error": "In our only tests with gaps over 1 eV in r²SCAN, on three oxides and TiCoSb, whose gaps reach 2.2 eV, it fell short of all 14 measured coefficients, typically by a third."}, "notes": ["BoltzTraP2 interpolated the bands from 191 k-points that symmetry leaves distinct, and misses further points near the edges by about 1 meV.", "Each mass is that of one parabolic band with as many electrons and the same conductivity or Seebeck coefficient.", "The values without an axis are for grains of all orientations side by side. In so low a symmetry the axes are the conductivity's principal ones, which are found anew at each doping and temperature.", "While one sign of carrier conducts, the coefficient depends on how the relaxation time changes with energy, and not on its length. The second set of values has scattering in proportion to the density of states, which in doped crystals missed measurements by more, nearly always falling short, and sometimes had the wrong sign.", "The highest power factor is sought among the dopings of 10¹⁷ to 10²¹ per cm³ that give the coefficient the carriers' own sign, and leave the Fermi level within 0.5 eV of the gap.", "Doping only moves the Fermi level in the static crystal's bands, which is crude at 10²¹ per cm³. Phonon drag and polarons are left out, and whether the crystal can be so doped or so heated isn't calculated.", "The remaining notes are on the crystal's structure and ground state.", "With spin–orbit coupling a gap in r²SCAN is usually too narrow, so it needn't be nearer the real one than the gap without."], "structure": {"cell": {"a": 10.333, "b": 9.871, "c": 5.638, "beta": 103.35}, "sites": [["Bi", "4e", 0, 0.1662, 0.25], ["Ga", "8f", 0.2225, 0.1014, 0.7994], ["As", "4e", 0, 0.6431, 0.25], ["O", "8f", 0.1095, 0.2414, 0.6458], ["O", "8f", 0.1116, 0.3281, 0.1025], ["O", "8f", 0.1661, 0.0193, 0.0472]], "relaxed_in": "r²SCAN", "starting_structure": "a calculated one from the Alexandria database"}, "values": {"net_doping_per_cm3": [1e+18, 1e+19, 1e+20, 1e+21], "seebeck_coefficient_microvolt_per_K": {"300 K": [-430, -238, -83, -18], "600 K": [-522, -326, -146, -35], "900 K": [-576, -378, -191, -52]}, "seebeck_coefficient_with_scattering_by_density_of_states_microvolt_per_K": {"300 K": [-379, -191, -52, 6], "600 K": [-468, -273, -100, 5], "900 K": [-519, -322, -138, -2]}, "seebeck_coefficient_by_axis_microvolt_per_K": {"best conducting": {"300 K": [-430, -238, -84, -22], "600 K": [-522, -326, -147, -45], "900 K": [-578, -381, -194, -66]}, "second": {"300 K": [-430, -237, -83, -13], "600 K": [-521, -325, -145, -22], "900 K": [-573, -375, -187, -31]}, "third": {"300 K": [-430, -238, -83, -19], "600 K": [-522, -326, -146, -35], "900 K": [-576, -378, -191, -49]}}, "conductivity_over_relaxation_time_1e18_per_ohm_m_s": {"300 K": [0.046, 0.46, 4.3, 29], "600 K": [0.043, 0.43, 4.1, 28], "900 K": [0.041, 0.4, 3.9, 27]}, "conductivity_over_relaxation_time_by_axis_1e18_per_ohm_m_s": {"best conducting": {"300 K": [0.059, 0.58, 5.5, 40], "600 K": [0.056, 0.55, 5.3, 39], "900 K": [0.052, 0.52, 5.0, 38]}, "second": {"300 K": [0.049, 0.48, 4.5, 29], "600 K": [0.046, 0.46, 4.3, 27], "900 K": [0.042, 0.42, 4.0, 25]}, "third": {"300 K": [0.031, 0.3, 2.9, 19], "600 K": [0.029, 0.29, 2.7, 19], "900 K": [0.027, 0.27, 2.6, 18]}}, "fermi_level_above_the_conduction_band_bottom_eV": {"300 K": [-0.06, 0.0, 0.12, 0.48], "600 K": [-0.19, -0.06, 0.1, 0.46], "900 K": [-0.33, -0.15, 0.06, 0.45]}, "conductivity_mass_in_electron_masses": {"300 K": [0.61, 0.62, 0.66, 0.96], "600 K": [0.65, 0.65, 0.68, 1.0], "900 K": [0.7, 0.7, 0.73, 1.1]}, "seebeck_mass_in_electron_masses": {"300 K": [0.61, 0.61, 0.63, 0.61], "600 K": [0.62, 0.62, 0.63, 0.59], "900 K": [0.63, 0.63, 0.64, 0.58]}, "highest_power_factor_over_relaxation_time_1e10_W_per_m_K2_s": {"300 K": 3.3, "600 K": 8.8, "900 K": 15}, "doping_at_that_power_factor_per_cm3": {"300 K": 4e+19, "600 K": 1e+20, "900 K": 2e+20}, "seebeck_coefficient_at_that_power_factor_microvolt_per_K": {"300 K": -136, "600 K": -138, "900 K": -150}, "gap_of_these_bands_eV": 3.21}, "ground_state": {"method": "r²SCAN", "program": "dft", "energy_above_hull_meV_per_atom": 70, "magnetic_order": "none"}, "notes_on_the_results": {"notes": ["The bands are r²SCAN's, corrected by a fit to HSE06's own levels at 36 k-points. Near the edges the fit misses a point that is left out of it by about 1 meV, on average.", "The bands have a gap of 3.21 eV, against a gap of 2.46 eV in r²SCAN with spin–orbit coupling.", "Within 0.3 eV of their bottom, the conduction bands have minima at the zone-boundary point k = (1, 0, 0) (one valley). Here k is in the reciprocal axes of the conventional cell. Valleys with a barrier of under 15 meV between them count as one.", "The remaining notes are on the crystal's structure and ground state.", "Without spin–orbit coupling, a wide gap in r²SCAN of an oxide of Bi is typically within about 10% of the measured edge of absorption."]}, "run_times": {"this_property": ["r²SCAN+SOC single point with band energies, 5 runs (20 atoms, 36 k-points): from 18 s (bands at 6 k-points) to 62 s (bands at 65 k-points) on 16 vCPUs (Intel Xeon), summing to 3.1 min.", "Gaussian-process model of a hybrid's correction to the bands, 3 runs: 1 s each on 4 vCPUs (AMD EPYC), summing to 3 s.", "HSE06+SOC single point with band energies, 3 runs (20 atoms, 12 k-points, light settings): from 74 s (bands at 12 k-points) to 2.5 min (bands at 9 k-points) on 16 vCPUs, summing to 6.0 min.", "BoltzTraP2, band interpolation and Boltzmann transport (20 atoms, 6 bands, 191 irreducible k-points): 4 s on 4 vCPUs (AMD EPYC).", "BoltzTraP2, band interpolation and search for valleys (20 atoms, 6 bands, 191 irreducible k-points): 3 s on 4 vCPUs (AMD EPYC).", "Together these used 2.4 vCPU-hours."]}}